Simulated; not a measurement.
{"formula": "VWMn4", "space_group": "F-43m", "property": "magnetic moments under pressure", "method": {"name": "r²SCAN, from cells of slightly less and more volume with the shape and atoms relaxed, at 0 K", "program": "dft", "known_error": "In our tests of r²SCAN on three strongly magnetic metals, the net moment's fall with pressure was within 12% of the measured one in two of them, but three times too small in YFe₂, and in 29 crystals whose d ln m/d ln V was 1 or more, another meta-GGA found no magnetic order in half, and typically differed by a factor of two in the rest."}, "notes": ["r²SCAN can give V, Cr or Mn moments that are too large, or that the real metal lacks, and may then make it far too soft. In one test, on ten metals in which a third or more of the atoms were of those elements and had at least 1 μB, three bulk moduli were 24 to 43% below the measured ones, and the rest within 18%.", "The values leave out spin–orbit coupling.", "The remaining notes are on the crystal's structure and ground state.", "r²SCAN can give a metal moments that are too large, or that the real one lacks, and can choose the wrong order."], "caution": "The crystal's structure or ground state is in some doubt; see the notes after the results.", "values": {"log_moment_slope_with_log_volume": 3.53, "hydrostatic_bulk_modulus_GPa": 140}, "structure": {"cell": {"a": 6.73}, "sites": [["V", "4a", 0, 0, 0], ["W", "4c", 0.25, 0.25, 0.25], ["Mn", "16e", 0.6255, 0.6255, 0.6255]], "relaxed_in": "r²SCAN", "starting_structure": "a calculated one from the Alexandria database"}, "ground_state": {"method": "r²SCAN", "program": "dft", "energy_above_hull_meV_per_atom": 222, "magnetic_order": "ferrimagnetic", "kind_of_order_is_decided_in_this_method": false}, "notes_on_the_results": {"notes": ["With 2% less and more volume (steps of 0.02 in ln V), and the shape and atoms relaxed, in the same magnetic order, the pressure changes by +2.96 and −2.62 GPa, which is a bulk modulus of 140 GPa.", "The integral of the spin density's size, which is 1.72 μB per atom, changes by −7.14% when squeezed and by +6.98% when stretched, so d ln m/d ln V is 3.53. The net moment changes by −0.111 and +0.104 μB per formula unit.", "The remaining notes are on the crystal's structure and ground state.", "The magnetic order is undecided, since the lowest states are too close to rank with confidence.", "In its magnetic order, a distortion strains the crystal by up to 2.0% and shifts atoms by up to 0.04 Å, which is averaged out in the structure that is given."]}, "run_times": {"this_property": ["r²SCAN relaxation in a fixed cell, 6 runs (6 atoms, 1,152 k-points, spin-polarised): from 26 s (3 steps) to 98 s (4 steps) on 16 vCPUs, summing to 4.6 min."]}}